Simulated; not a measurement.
{"formula": "Ba3Pd2Sb3", "space_group": "Cmcm", "property": "Mössbauer parameters", "of": {"nucleus": "121Sb"}, "method": {"name": "r²SCAN+rVV10", "program": "dft", "known_error": "In our tests its isomer shifts missed 16 measured ones by 0.5 mm/s on average, and its quadrupole couplings missed 83 measured ones of various elements, three of them Sb's, by 10% in the median."}, "notes": ["The parameters are for atoms at rest. Velocities are for the γ ray of 37.13 keV. The coupling is eQVzz, for the ground level's tabulated quadrupole moment Q of −543 mb (Stone, IAEA, INDC(NDS)-0833, 2021). A site's number counts its element's sites in the structure's order.", "The isomer shift is against InSb, from the density at the nucleus by a straight line that is fitted to the measured shifts of 16 sites. In our tests that line put InSb itself at +0.47 mm/s, and not at zero. How well it ranks similar crystals hasn't been tested.", "Spin–orbit coupling is left out, which can move the gradients at and beside Sb. In our tests it moved some heavy elements' by next to nothing, and Bi's in Bi₂Se₃ by over half.", "Where the asymmetry is near 1, the signs and Vzz's axis say little."], "structure": {"cell": {"a": 4.579, "b": 12.463, "c": 17.661}, "sites": [["Ba", "4c", 0, 0.062, 0.25], ["Ba", "8f", 0, 0.3551, 0.0942], ["Pd", "8f", 0, 0.3545, 0.6248], ["Sb", "4c", 0, 0.7735, 0.25], ["Sb", "8f", 0, 0.0826, 0.0567]], "relaxed_in": "r²SCAN+rVV10", "starting_structure": "a calculated one from the Alexandria database"}, "values": {"sites": {"Sb1": {"isomer_shift_mm_per_s": 1.13, "quadrupole_coupling_mm_per_s": 4.44, "Vzz_1e21_V_per_m2": -10.1, "asymmetry": 0.33, "Vzz_axis": "along b"}, "Sb2": {"isomer_shift_mm_per_s": 0.74, "quadrupole_coupling_mm_per_s": -13.34, "Vzz_1e21_V_per_m2": 30.4, "asymmetry": 0.89, "Vzz_axis": "towards a neighbouring Sb"}}, "mean_isomer_shift_mm_per_s": 0.87}, "ground_state": {"method": "r²SCAN+rVV10", "program": "dft", "energy_above_hull_meV_per_atom": 20, "magnetic_order": "none"}, "notes_on_the_results": {"notes": ["By Löwdin's projections, Sb1's valence shell holds 1.53 s and 3.81 p electrons, of which the p orbital along the axis of Vzz holds 1.33 electrons, and the two across it 1.24 each on average; Sb2's valence shell holds 1.53 s and 3.62 p electrons, of which the p orbital along the axis of Vzz holds 0.97 electrons, and the two across it 1.33 each on average. These counts move charge from anions to cations, so they compare only between sites with like neighbours, and to about 0.03 electron. In our tests such counts followed large changes of a gradient, but not always those of about 10%. In a few test crystals an s electron was worth about −19 mm/s of shift, and a p electron +1."]}, "run_times": {"this_property": ["r²SCAN+rVV10 single point with electric field gradients, 2 runs (16 atoms): 27 s (192 k-points) and 40 s (450 k-points) on 16 vCPUs (Intel Xeon).", "r²SCAN+rVV10 single point (16 atoms, 192 k-points): 28 s on 16 vCPUs (AMD EPYC).", "Together these used 25 vCPU-minutes."]}}